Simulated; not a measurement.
{"material": "amorphous SiO₂/largely crystalline HfO₂ with an oxide layer of 50% Lu and 50% Pm", "family": "dipole layers between amorphous silica and largely crystalline hafnia", "design": {"dopant": "Lu", "codopant": "Pm", "share": 50}, "added_cations_1e14_per_cm2": {"Lu": 3.63, "Pm": 3.63}, "method": "Learned potentials made this structure. NEP89 quenched the two films, and PET-MAD relaxed them, and then, with every mass set to 25 u, melted the middle of the stack at 5000 K, held it at 3200 K for 4.5 ps, cooled it to 1400 K in 9 ps and then to 100 K, and relaxed it. r²SCAN in our DFT code at 500 eV (PAW, Γ point, dipole correction) then relaxed it for up to 12 steps, towards 0.12 eV/Å. Atoms tagged 0 stayed where the potentials put them, and those tagged 2 moved as one body. The undoped stacks' and crystalline oxides' values were calculated beforehand in our DFT code, with the same PAW files. A threshold shift is the vacuum step of a blank, which is the same stack with a layer of HfO₂, less this stack's. The learned potential is poor for open 4f shells, so it melted La in place of Pm, and only the DFT relaxation tells the two apart. There Pm is trivalent, with its 4f electrons held in the core, so their levels are left out of the gap.", "check_against_measurements": "This method missed its check: for six elements, differences between mean shifts were 0.32 V off, where 0.25 was allowed and predicting no change gives 0.44. That supports a large change's direction, and not its size. The other quantities are unchecked. No measured shift was compared for Lu. No measured shift was compared for Pm.", "limits": "There is no silicon channel, gate metal or fixed charge, and the layer was put at the interface by hand. The potentials have no explicit long-range electrostatics. PET-MAD's energies favour large dipoles more than r²SCAN's do, so it probably exaggerates differences between layers. The slab's free faces can set its gap. The melt's height is fixed by an assumed volume for each oxide, which the added thickness mostly repeats.", "note": "This is one small glass. Its step scatters from glass to glass by 0.6 to 1.2 V, depending on the layer, so only the mean of many is a prediction. A state's shares are as our DFT code divides it among the atoms, and another division would give other shares.", "caution": "Some of these results are doubtful; see the notes after them.", "zero_of_the_shifts": "The blank only adds HfO₂ to HfO₂, which should shift nothing, yet its vacuum step lies 0.26 ± 0.05 V from that of the stack with no layer, for an unknown cause. So the zero of these shifts is unsure by about that much, and those from the blank were mostly more negative than the measured ones.", "threshold_shift_of_all_cells_V": {"mean": -0.48, "standard_error": 0.073, "cells": 127, "mean_from_the_stack_with_no_layer": -0.215}, "r2SCAN": {"vacuum_step_hafnia_less_silica_eV": -2.244, "slab_gap_eV": 3.675, "highest_filled_state_shares": {"O": 0.87, "Si": 0.04, "Hf": 0.0, "Pm": 0.0, "Lu": 0.1}, "lowest_empty_state_shares": {"O": 0.43, "Si": 0.0, "Hf": 0.54, "Pm": 0.03, "Lu": 0.0}, "threshold_shift_V": 0.419, "largest_force_left_eV_per_angstrom": 0.312, "dopants": {"Lu": {"effective_coordination_number": 5.05, "oxygen_bond_angstrom": 2.189, "share_of_its_oxygens_on_Si": 0.53, "share_of_its_oxygens_on_Hf": 0.53}, "Pm": {"effective_coordination_number": 5.71, "oxygen_bond_angstrom": 2.382, "share_of_its_oxygens_on_Si": 0.41, "share_of_its_oxygens_on_Hf": 0.73}}, "Si_O_Si_bridges": 41, "oxygens_on_one_Si": 14, "O_O_bonds": 0}, "structure_from_the_learned_potentials": {"cell_angstrom": [10.5, 10.5, 29.0], "elements": "O Si O O O O O O Si Si O O O Si O O O Si O O Si O O O Si Si O Si Si Si Si O O O O O O Si Si O Si O Si O O O O O Si Si O O O Si O O O Si O O Si O Si O O Si Si O O O O O Hf O O O Hf O O O O O O O O O Hf O Hf O O O O O O O Hf O O O O O Hf O Hf O O O Hf O Hf Hf Hf O O O Hf O Hf Hf O O O Hf Hf O Hf O Hf O O Hf O O O Hf O Hf Hf Hf O Hf O O Pm Pm Lu Lu Lu O O O Pm O O O O O O O O Lu O Pm", "tags": "11000011000111110101000110110001100010001001010111000100100101010110100021211122221122221212212211122111121222221212111121122122212211111212211111111111111111111111", "positions_angstrom": [[0.734, 10.337, 12.618], [0.81, 1.127, 9.257], [7.84, 9.416, 5.616], [8.157, 5.403, 7.406], [1.144, 0.239, 5.863], [3.814, 4.537, 5.604], [7.006, 8.921, 10.291], [6.684, 0.883, 9.695], [5.002, 1.686, 6.138], [2.759, 5.348, 6.566], [5.724, 2.92, 5.393], [2.957, 4.445, 18.024], [4.497, 9.812, 9.764], [2.18, 9.854, 13.209], [1.115, 1.784, 16.29], [4.234, 5.755, 12.757], [7.448, 3.324, 8.914], [8.512, 2.625, 14.15], [1.737, 1.59, 7.985], [3.14, 9.473, 11.952], [8.158, 5.497, 5.778], [0.932, 2.723, 5.665], [3.029, 6.828, 5.985], [9.452, 4.892, 9.734], [10.482, 2.87, 16.558], [9.995, 9.21, 8.669], [9.653, 8.58, 10.12], [9.74, 10.452, 13.227], [6.322, 9.556, 6.182], [4.019, 7.942, 6.6], [8.679, 4.283, 8.456], [4.876, 5.753, 10.075], [0.469, 4.34, 17.089], [1.177, 5.092, 6.465], [6.14, 9.698, 7.8], [0.122, 8.522, 5.62], [3.468, 1.353, 11.059], [4.744, 5.787, 8.462], [5.435, 4.437, 5.847], [9.903, 0.354, 8.718], [3.715, 5.545, 11.237], [5.652, 0.36, 5.522], [0.051, 3.935, 6.243], [7.241, 2.07, 15.016], [9.838, 3.474, 7.638], [4.869, 2.605, 12.833], [8.956, 8.503, 7.656], [1.756, 10.428, 9.912], [3.209, 10.347, 10.585], [6.231, 2.292, 9.05], [4.578, 7.365, 8.037], [5.369, 8.294, 5.768], [9.338, 4.465, 5.289], [8.359, 8.509, 11.139], [8.583, 6.984, 5.378], [2.973, 9.179, 6.51], [0.6, 2.359, 10.228], [1.333, 9.26, 6.467], [5.412, 1.902, 7.684], [3.2, 3.949, 11.158], [9.041, 8.372, 6.034], [2.099, 8.531, 14.126], [1.845, 1.586, 6.365], [8.132, 7.076, 11.786], [5.596, 4.886, 7.409], [4.245, 2.691, 11.345], [6.089, 9.903, 9.401], [3.397, 1.702, 5.956], [10.303, 7.246, 13.752], [3.217, 5.222, 8.149], [0.969, 8.95, 8.023], [6.674, 5.241, 5.148], [6.44, 7.738, 23.425], [6.613, 8.902, 19.553], [10.396, 5.999, 23.799], [3.524, 6.361, 20.234], [9.442, 8.008, 15.332], [5.929, 0.599, 16.987], [2.338, 9.495, 23.846], [5.143, 9.487, 23.795], [2.656, 4.24, 22.022], [10.437, 4.251, 21.835], [4.891, 2.991, 16.094], [9.472, 2.301, 17.71], [2.339, 5.99, 23.84], [7.912, 0.741, 22.034], [6.438, 0.738, 23.422], [7.584, 9.492, 23.852], [7.347, 4.362, 19.746], [10.443, 0.742, 21.838], [6.006, 3.055, 18.865], [10.388, 2.502, 23.789], [2.662, 0.74, 22.03], [2.758, 0.502, 14.207], [5.193, 7.732, 21.837], [7.915, 7.745, 22.041], [5.028, 7.593, 19.616], [7.459, 8.634, 15.769], [6.448, 6.187, 19.776], [5.186, 4.237, 21.829], [2.332, 2.494, 23.841], [9.196, 1.48, 13.251], [4.127, 7.428, 16.172], [9.194, 9.471, 20.23], [6.862, 9.456, 17.467], [10.445, 7.756, 21.846], [7.674, 4.625, 17.745], [7.909, 4.246, 22.029], [3.777, 5.989, 22.312], [7.58, 2.492, 23.84], [9.027, 5.995, 22.325], [1.189, 4.244, 23.418], [2.607, 0.613, 19.64], [5.192, 0.734, 21.834], [1.31, 9.577, 19.054], [5.142, 5.983, 23.791], [8.264, 7.729, 19.785], [9.571, 3.201, 15.242], [1.956, 7.827, 19.794], [7.237, 6.315, 16.748], [5.137, 2.49, 23.788], [8.397, 6.159, 15.187], [0.456, 7.672, 16.558], [1.194, 7.745, 23.428], [1.189, 0.744, 23.423], [0.93, 6.309, 19.122], [3.778, 9.491, 22.317], [7.584, 5.988, 23.85], [9.022, 2.495, 22.315], [8.885, 5.835, 20.245], [10.394, 9.503, 23.809], [3.773, 2.491, 22.311], [3.31, 1.017, 17.864], [8.408, 7.607, 17.849], [5.62, 7.628, 17.625], [1.511, 6.024, 17.125], [2.983, 7.517, 17.916], [6.434, 4.239, 23.417], [9.553, 0.934, 19.447], [9.031, 9.495, 22.329], [2.663, 7.743, 22.034], [4.18, 2.894, 17.965], [8.663, 2.591, 20.186], [2.652, 6.173, 15.454], [1.744, 10.135, 16.255], [1.395, 4.013, 19.782], [7.345, 2.221, 17.193], [9.052, 5.69, 12.986], [1.792, 6.522, 13.3], [3.661, 9.255, 20.158], [5.292, 2.991, 10.156], [4.199, 9.299, 15.793], [4.985, 0.862, 14.844], [3.396, 2.48, 20.103], [8.674, 9.598, 12.348], [7.899, 3.876, 13.316], [0.444, 4.916, 12.56], [2.293, 6.286, 11.111], [8.27, 0.237, 18.052], [9.897, 9.915, 14.785], [5.563, 6.094, 15.632], [0.825, 4.398, 10.584], [0.912, 1.694, 19.462], [5.64, 4.366, 14.077]]}, "structure_after_r2SCAN": {"cell_angstrom": [10.5, 10.5, 29.0], "elements": "O Si O O O O O O Si Si O O O Si O O O Si O O Si O O O Si Si O Si Si Si Si O O O O O O Si Si O Si O Si O O O O O Si Si O O O Si O O O Si O O Si O Si O O Si Si O O O O O Hf O O O Hf O O O O O O O O O Hf O Hf O O O O O O O Hf O O O O O Hf O Hf O O O Hf O Hf Hf Hf O O O Hf O Hf Hf O O O Hf Hf O Hf O Hf O O Hf O O O Hf O Hf Hf Hf O Hf O O Pm Pm Lu Lu Lu O O O Pm O O O O O O O O Lu O Pm", "tags": "11000011000111110101000110110001100010001001010111000100100101010110100021211122221122221212212211122111121222221212111121122122212211111212211111111111111111111111", "positions_angstrom": [[0.612, 10.304, 12.564], [0.795, 1.123, 9.245], [7.84, 9.416, 5.616], [8.157, 5.403, 7.406], [1.144, 0.239, 5.863], [3.814, 4.537, 5.604], [6.971, 8.928, 10.233], [6.578, 0.906, 9.742], [5.002, 1.686, 6.138], [2.759, 5.348, 6.566], [5.724, 2.92, 5.393], [2.562, 4.631, 17.677], [4.451, 9.757, 9.766], [2.07, 9.951, 13.199], [0.624, 1.928, 15.959], [3.991, 5.817, 12.628], [7.448, 3.324, 8.914], [8.187, 2.689, 13.806], [1.737, 1.59, 7.985], [3.112, 9.66, 11.998], [8.158, 5.497, 5.778], [0.932, 2.723, 5.665], [3.029, 6.828, 5.985], [9.397, 4.917, 9.741], [10.06, 3.075, 16.194], [9.995, 9.21, 8.669], [9.642, 8.592, 10.122], [9.591, 10.506, 13.105], [6.322, 9.556, 6.182], [4.019, 7.942, 6.6], [8.679, 4.283, 8.456], [4.86, 5.808, 10.072], [0.098, 4.514, 16.749], [1.177, 5.092, 6.465], [6.14, 9.698, 7.8], [0.122, 8.522, 5.62], [3.446, 1.431, 10.809], [4.744, 5.787, 8.462], [5.435, 4.437, 5.847], [9.903, 0.354, 8.718], [3.579, 5.622, 11.083], [5.652, 0.36, 5.522], [0.051, 3.935, 6.243], [6.919, 2.16, 14.69], [9.838, 3.474, 7.638], [4.62, 2.74, 12.711], [8.956, 8.503, 7.656], [1.707, 10.407, 9.916], [3.179, 10.383, 10.536], [6.213, 2.318, 9.043], [4.578, 7.365, 8.037], [5.369, 8.294, 5.768], [9.338, 4.465, 5.289], [8.3, 8.487, 11.066], [8.583, 6.984, 5.378], [2.973, 9.179, 6.51], [0.559, 2.348, 10.216], [1.333, 9.26, 6.467], [5.412, 1.902, 7.684], [3.086, 4.024, 10.944], [9.041, 8.372, 6.034], [2.159, 8.617, 14.153], [1.845, 1.586, 6.365], [8.031, 7.042, 11.648], [5.596, 4.886, 7.409], [4.14, 2.788, 11.174], [6.036, 9.915, 9.386], [3.397, 1.702, 5.956], [10.16, 7.31, 13.597], [3.217, 5.222, 8.149], [0.969, 8.95, 8.023], [6.674, 5.241, 5.148], [5.958, 7.999, 22.973], [6.069, 9.185, 19.001], [9.914, 6.26, 23.346], [3.059, 6.62, 19.805], [9.143, 8.1, 15.098], [5.386, 1.034, 16.764], [1.856, 9.756, 23.394], [4.66, 9.748, 23.343], [2.174, 4.501, 21.57], [9.955, 4.512, 21.383], [4.598, 3.335, 15.743], [9.006, 2.55, 17.314], [1.856, 6.25, 23.388], [7.43, 1.002, 21.582], [5.956, 0.999, 22.97], [7.102, 9.753, 23.399], [6.853, 4.652, 19.364], [9.961, 1.003, 21.386], [5.507, 3.347, 18.545], [9.906, 2.764, 23.337], [2.18, 1.001, 21.578], [2.462, 0.632, 14.216], [4.711, 7.993, 21.385], [7.433, 8.006, 21.589], [4.513, 7.845, 19.095], [7.194, 8.819, 15.404], [5.96, 6.481, 19.387], [4.704, 4.498, 21.377], [1.85, 2.755, 23.388], [8.987, 1.515, 13.034], [3.771, 7.702, 15.609], [8.676, 9.73, 19.785], [6.246, 9.728, 16.908], [9.963, 8.017, 21.394], [7.173, 4.852, 17.352], [7.427, 4.507, 21.576], [3.294, 6.25, 21.86], [7.097, 2.752, 23.388], [8.545, 6.256, 21.873], [0.706, 4.505, 22.966], [2.089, 0.875, 19.245], [4.709, 0.995, 21.382], [0.831, 9.843, 18.541], [4.659, 6.244, 23.338], [7.714, 8.002, 19.325], [9.212, 3.436, 14.836], [1.492, 8.065, 19.326], [6.819, 6.551, 16.349], [4.655, 2.751, 23.335], [8.059, 6.272, 14.856], [0.155, 7.84, 16.332], [0.712, 8.006, 22.976], [0.707, 1.005, 22.971], [0.581, 6.446, 18.772], [3.296, 9.752, 21.865], [7.102, 6.249, 23.397], [8.54, 2.756, 21.863], [8.393, 6.118, 19.814], [9.912, 9.764, 23.357], [3.291, 2.752, 21.859], [2.807, 1.225, 17.466], [8.05, 7.762, 17.44], [5.208, 7.751, 17.163], [1.222, 6.146, 16.784], [2.654, 7.815, 17.504], [5.952, 4.5, 22.965], [9.023, 1.184, 18.984], [8.549, 9.756, 21.877], [2.181, 8.004, 21.581], [3.776, 3.073, 17.582], [8.144, 2.839, 19.745], [2.349, 6.226, 15.136], [1.238, 10.341, 16.116], [0.988, 4.206, 19.383], [6.893, 2.523, 16.854], [8.929, 5.653, 12.841], [1.614, 6.589, 13.07], [3.144, 9.528, 19.73], [5.276, 3.109, 10.092], [4.528, 9.513, 15.412], [4.623, 1.2, 14.597], [2.91, 2.727, 19.683], [8.562, 9.552, 12.308], [7.579, 3.907, 12.92], [0.384, 4.952, 12.451], [2.173, 6.369, 10.883], [7.741, 0.472, 17.58], [9.725, 10.031, 14.68], [5.202, 6.387, 15.119], [0.783, 4.401, 10.488], [0.409, 1.967, 19.072], [5.453, 4.532, 13.833]]}, "notes_on_the_results": {"known_limit": "Where our DFT code holds a lanthanide's 4f shell in the core, it uses pslibrary's PAW files with an added f projector. That projector was set by agreement with VASP, so a repeat in VASP isn't wholly independent. "}, "run_times": ["melt and quench of 2 cells with the learned potential PET-MAD, 64 runs (164 atoms): 2,799 to 5,466 s each on 4 vCPUs (AMD EPYC, Intel Xeon).", "r²SCAN relaxation in our DFT code, 128 runs (164 atoms): 192 to 1,588 s each on 16 vCPUs (AMD EPYC, Intel Xeon).", "HSE06 single point in our DFT code, 4 runs (164 atoms): 889 to 1,066 s each on 16 vCPUs (Intel Xeon)."]}